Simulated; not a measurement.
{"formula": "Zr4ZnAs", "space_group": "P4/mcc", "property": "optical response and colour of a metal", "method": {"name": "r²SCAN", "program": "dft", "known_error": "In our tests on 21 metals, its reflectance near 633 nm missed the measured one by 4 percentage points in the median, but by 19 to 28 in copper, TiN and AuAl₂, and in an earlier test by 38 in VN."}, "notes": ["The spectrum is that of independent particles, without local fields or spin–orbit coupling. The free electrons' damping isn't calculated, but taken as 0.1 eV. The transitions between bands are smeared by 0.1 eV, and their lifetimes, which would smooth peaks and dips, are left out.", "A reflectance is a flat surface's at normal incidence, and the colour is that of its mirror reflection in daylight. They and ε are means over polarisations. The film is free-standing and has that mean ε, and the sunlight is AM1.5G. The sphere is far smaller than the wavelength, and a value for a range is a mean over photon energy.", "The lowest plasmon is taken as the first energy at which ε₁ rises through zero with an ε₂ under 2, or under 5 if that zero is sharp. The strongest peak of energy loss can lie far higher. Over 8 eV ε₁ often grazes zero, so the plasmon can be many eV wide, and another zero could have counted. Its energy hasn't been tested against measurement."], "values": {"unscreened_plasma_energy_of_free_electrons_eV": 3.13, "least_unscreened_plasma_energy_over_polarisations_eV": 2.92, "polarisation_of_plasmon_and_onset": "along c", "lowest_plasmon_eV": 17.13, "interband_onset_eV": null, "reflectance_percent": {"450 nm": 49, "550 nm": 56, "633 nm": 56, "650 nm": 56}, "permittivity_at_633_nm": {"ε1": 0.18, "ε2": 22}, "interband_ε2": {"0.5 eV": 73, "0.75 eV": 54, "1 eV": 37, "1.25 eV": 27, "1.5 eV": 22, "2 eV": 21, "3 eV": 12, "5 eV": 8.4}, "colour_CIELAB": {"L*": 80, "a*": -2, "b*": 6, "C*": 6}, "sunlight_absorbed_by_an_opaque_piece_percent": 42, "daylight_through_a_10_nm_film_percent": 23, "width_of_hyperbolic_range_eV": 0.0, "absorption_of_a_small_sphere_in_water_um2_per_um3": {"400 to 700 nm": 17, "700 to 1350 nm": 5.2}, "mean_interband_ε2_from_800_to_2500_nm": 40}, "structure": {"cell": {"a": 6.591, "c": 5.504}, "sites": [["Zr", "8m", 0.1556, 0.3473, 0], ["Zn", "2a", 0, 0, 0.25], ["As", "2c", 0.5, 0.5, 0.25]], "relaxed_in": "r²SCAN", "starting_structure": "a calculated one from the Alexandria database"}, "ground_state": {"method": "r²SCAN", "program": "dft", "energy_above_hull_meV_per_atom": 52, "magnetic_order": "none"}, "notes_on_the_results": {"notes": ["The free electrons' plasma energy is 3.13 eV (2.9 across c and 3.5 along c). The plasmon is given for light polarised along c, where the crystal conducts best. That polarisation's ε₁ first rises through zero at 3.20 eV, but with an ε₂ of 9.7 that is too damped to count as a plasmon. The lowest zero that is sharp, or has little loss, is the plasmon at 17.13 eV.", "For light polarised along c, the ε₂ of the transitions between bands is already over 1 at 0.3 eV, the lowest energy that is looked at, so no onset is given. A clear window, in which it stays under 1 just above the plasmon, is looked for only where the plasmon lies under 5 eV.", "At 633 nm, by axis, ε is 4.1 + 24i across c and −7.6 + 18i along c. Depending on the polarisation, it reflects 54% across c and 62% along c, a contrast of 8 points.", "The absorption of a small sphere of it in water has no strong, clear peak between 0.5 and 5 eV, but rises to 57 μm² per μm³ by 5 eV. The sphere's plasmon needs ε₁ near −3.5 and a small ε₂.", "From 1.21 eV to 2.24 eV, ε₁ is negative for one polarisation and positive for another, and that is the widest of several such stretches. But to count as hyperbolic it has to be larger in size than ε₂ in both, and no such range is 0.05 eV wide. Within that stretch it comes nearest at 1.80 eV, where ε is 6.2 + 22i across c and −8.1 + 20i along c."]}, "run_times": {"this_property": ["r²SCAN single point with independent-particle optics (12 atoms, 250 k-points, 185 bands, k·p interpolation between the k-points): 1.7 min on 4 vCPUs (AMD EPYC)."]}}